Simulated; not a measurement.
{"formula": "LiCrN2", "space_group": "Pna2_1", "property": "orbital make-up of the electronic states", "method": {"name": "r²SCAN, with Löwdin's projections of the states", "program": "our DFT code", "known_error": "In our tests on 61 crystals, our DFT code and VASP agreed within 0.05 eV on a centre and 1 point on a share nine times in ten, but another choice of orbitals often changes a share by 10 to 60% of itself, and typically moves a centre by 0.1 eV, or by 0.3 for an early metal's d and 0.7 for a metal's p."}, "notes": ["Our DFT code projects the states on free atoms' orbitals, made orthogonal by Löwdin's method, and our own script averages over energy, so counts and shares are approximate.", "A shell's centre is the mean energy of the middle 80% of its filled states, over all its element's atoms, and its marks are the means around their 10% and 90% points. Its count includes its share of the bonds, so a formally empty shell has one too.", "What a shell has below the lowest energy that is counted, as in the 2s bands of N, O and F, is left out, so its count can be short.", "Energies are from the Fermi level, and states are counted down to −12 eV. A shell may have gaps between its marks, so its centre is a mean and needn't be a level. Weight in a distant band can pull a mark far out, and the centre too.", "Densities of states are of both spins, and are converged to about 5%, except beside narrow peaks and in dips. Those at the Fermi level are averaged over about 0.1 eV, so beside a steep edge they take in its tail.", "The rest of the states lies in shells that aren't named, such as most elements' outer s, or in no orbital, as between the atoms. Most metals' empty p shells aren't projected on, so their neighbours' counts and shares take in part of that weight.", "The remaining notes are on the crystal's structure and ground state.", "r²SCAN can give a metal moments that are too large, or that the real one lacks, and can choose the wrong order."], "caution": "The crystal's structure or ground state is in some doubt; see the notes after the results.", "values": {"filled_shells": {"Cr 3d": {"electrons_per_atom": 4.2, "centre_eV": -4.01, "lower_mark_eV": -5.4, "upper_mark_eV": -0.7}, "N 2p": {"electrons_per_atom": 4.1, "centre_eV": -3.79, "lower_mark_eV": -5.3, "upper_mark_eV": -1.8}}, "states_at_the_fermi_level_per_eV_per_atom": 0.28, "mean_states_per_eV_per_atom_in_ranges_from_the_fermi_level": {"−1.5 to 0 eV": 0.18, "−0.3 to 0 eV": 0.28, "0 to 0.3 eV": 0.25, "0 to 1.5 eV": 0.36}, "shares_at_the_fermi_level_percent": {"Cr 3d": 59, "N 2p": 32, "the rest": 9}, "states_at_the_fermi_level_per_eV_per_atom_of_its_element": {"Cr 3d": 0.65, "N 2p": 0.18}}, "structure": {"cell": {"a": 5.36, "b": 6.469, "c": 5.054}, "sites": [["Li", "4a", 0.0833, 0.1233, 0], ["Cr", "4a", 0.0739, 0.6256, 0.0118], ["N", "4a", 0.0517, 0.5958, 0.3591], ["N", "4a", 0.1069, 0.1554, 0.4229]], "relaxed_in": "r²SCAN", "starting_structure": "a calculated one from the Alexandria database"}, "ground_state": {"method": "r²SCAN", "program": "our DFT code", "energy_above_hull_meV_per_atom": 119, "magnetic_order": "ferromagnetic"}, "notes_on_the_results": {"notes": ["Within 1.5 eV of the Fermi level the density of states, per eV and atom and averaged over about 0.1 eV, is highest (0.58) at +1.15 eV. Within 1.5 eV of the Fermi level it is lowest (0.017) at −1.20 eV.", "The remaining notes are on the crystal's structure and ground state.", "Without a U, r²SCAN may turn an insulating nitride with moments into a metal: in our tests HSE06 opened a gap of over 0.3 eV in 12 of 40 such metals."]}, "run_times": {"this_property": ["Our DFT code, r²SCAN single point with density of states (16 atoms, 294 k-points, 1,560-point k-mesh for the density of states, spin-polarised): 3.6 min on 16 vCPUs (Intel Xeon)."]}}